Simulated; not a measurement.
{"formula": "NaLi2PO4", "space_group": "Pnma", "property": "relaxed structure and formation energy", "method": {"name": "r²SCAN", "program": "dft", "known_error": "On oxides and halides in our tests, it missed measured formation enthalpies by 0.07 eV per atom and volumes by 1% on average. Its competing phases and elements may have used any of our builds. Put on one zero, their energies agreed within 0.13 meV per atom in nine of ten, but about one magnetic run in fifty ended in another state."}, "notes": ["A learned potential took the relaxation's first steps, and DFT finished it. No distortion of lower symmetry was looked for, except any that an order of spins or orbitals brings, so the crystal may be unstable against one.", "The hull is built from a list of measured and predicted phases of these elements, in the same method. Most of those were relaxed by a learned potential and then loosely by DFT, which in a few left the potential's cell as it was.", "A label such as O1 counts that element's sites, in the structure's order.", "The formation energy is relative to bcc Na, bcc Li, black P (measured enthalpies usually start from red P or else from white P, which lies higher) and O₂ molecules.", "Our list of phases has no other structure of this formula, so none was compared.", "The gap in r²SCAN is typically 20 to 30% too narrow, by our tests."], "values": {"formation_energy_eV_per_atom": -2.526, "energy_above_hull_meV_per_atom": 0, "cohesive_energy_eV_per_atom": 4.9, "band_gap_eV": 6.13, "gap_is_direct": true, "least_direct_gap_eV": 6.13, "density_g_per_cm3": 2.62, "volume_Å3_per_atom": 10.45, "magnetic_order": "none", "dimensions_of_bonding": 3, "is_polar": false, "nearest_neighbours_Å": {"P–O": 1.54, "Li–O": 1.94, "Na–O": 2.26}, "neighbours": {"Na": "6 O at 2.26 to 2.77 Å [2 more O at 3.28 Å]", "Li": "4 O at 1.94 to 1.99 Å [LiO₄ tetrahedron, angles 104 to 129°]", "P": "4 O (2 at 1.54 and 2 at 1.55 Å)", "O1": "1 P at 1.55 Å, 2 Li at 1.99 Å and 2 Na at 2.49 and 2.53 Å", "O2": "1 P at 1.55 Å, 2 Li at 1.96 Å and 2 Na at 2.39 and 2.77 Å", "O3": "1 P at 1.54 Å, 2 Li at 1.94 and 1.95 Å and 1 Na at 2.26 Å"}, "shortest_distances_of_other_pairs_Å": {"Na–Li": 2.88, "Na–P": 3.0, "Li–Li": 3.08}, "lowest_mixture_of_other_formulas": [{"formula": "Li3PO4", "space_group": "Pmn2_1", "share_of_atoms": 0.6, "formation_energy_eV_per_atom": -2.588, "structure_is_from": "the Materials Project"}, {"formula": "Na5Li(PO4)2", "space_group": "Pnma", "share_of_atoms": 0.4, "formation_energy_eV_per_atom": -2.414, "structure_is_from": "the Materials Project"}], "energy_above_that_mixture_meV_per_atom": -7}, "measured": ["Measured at an unlisted temperature: a = 9.976 Å, b = 6.884 Å and c = 4.927 Å (Ercit, The Canadian Mineralogist 29, 569, 1991; COD 9004248). The relaxed volume is 1.1% smaller. In the measured cell, the relaxed fractional coordinates put every atom within 0.03 Å of its measured place.", "Measured: density 2.58 g/cm³ (nalipoite, single crystal).", "Measured: volume 10.57 Å³/atom (diffraction)."], "structure": {"cell": {"a": 9.944, "b": 6.867, "c": 4.899}, "sites": [["Na", "4c", 0.1122, 0.25, 0.2389], ["Li", "8d", 0.1558, 0.0004, 0.7092], ["P", "4c", 0.4027, 0.25, 0.7023], ["O", "4c", 0.0562, 0.25, 0.7428], ["O", "4c", 0.3804, 0.25, 0.3888], ["O", "8d", 0.1618, 0.5657, 0.3251]], "relaxed_in": "r²SCAN", "before_relaxation": {"source": "a measured one from the Crystallography Open Database", "space_group": "Pnma", "cell": {"a": 9.976, "b": 6.884, "c": 4.927}, "sites": [["Na", "4c", 0.1143, 0.25, 0.2364], ["Li", "8d", 0.1541, 0.0002, 0.7085], ["P", "4c", 0.402, 0.25, 0.7025], ["O", "4c", 0.0546, 0.25, 0.7422], ["O", "4c", 0.3802, 0.25, 0.3911], ["O", "8d", 0.1623, 0.5668, 0.3243]]}}, "notes_on_the_results": {"notes": ["Through its 6 O, Na shares edges with 4 Li and 1 P, and corners with 4 Na (Na–O–Na 149 to 154°), 4 Li and 4 P. Through its 4 O, Li shares edges with 2 Na, and corners with 2 Na, 4 Li (Li–O–Li 105 to 122°) and 4 P. Through its 4 O, P shares an edge with 1 Na, and corners with 4 Na and 8 Li.", "The relaxed crystal is itself among the listed phases, one from the Materials Project, and the Materials Project or the COD lists a sample in its space group.", "No moments survive from a start with parallel spins.", "The band gap is direct, at Γ."]}, "run_times": {"relaxation_and_ground_state": ["The learned potential PET-MAD, first guess at the structure, which DFT may not use (32 atoms): 13 s on 4 vCPUs (AMD EPYC).", "r²SCAN single point (32 atoms, 36 k-points, spin-polarised): 18 s on 4 vCPUs (AMD EPYC).", "r²SCAN single point (32 atoms, 120 k-points): 8 s on 16 vCPUs (AMD EPYC).", "r²SCAN relaxation (32 atoms, 36 k-points, 5 steps): 6 s on 16 vCPUs (AMD EPYC).", "r²SCAN single point with band energies (32 atoms, 36 k-points, bands at 54 k-points): 7 s on 16 vCPUs (AMD EPYC).", "r²SCAN single point with band energies (32 atoms, 36 k-points, bands at 4 k-points): 15 s on 4 vCPUs (AMD EPYC).", "Together these used 8.7 vCPU-minutes."]}}